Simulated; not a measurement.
{"formula": "TlBe2F5", "space_group": "C2/c", "property": "orbital make-up of the electronic states", "method": {"name": "r²SCAN, with Löwdin's projections of the states", "program": "our DFT code", "known_error": "In our tests on 61 crystals, our DFT code and VASP agreed within 0.05 eV on a centre and 1 point on a share nine times in ten, but another choice of orbitals often changes a share by 10 to 60% of itself, and typically moves a centre by 0.1 eV, or by 0.3 for an early metal's d and 0.7 for a metal's p."}, "notes": ["Our DFT code projects the states on free atoms' orbitals, made orthogonal by Löwdin's method, and our own script averages over energy, so counts and shares are approximate.", "A shell's centre is the mean energy of the middle 80% of its filled states, over all its element's atoms, and its marks are the means around their 10% and 90% points. Its count includes its share of the bonds, so a formally empty shell has one too.", "What a shell has below the lowest energy that is counted, as in the 2s bands of N, O and F, is left out, so its count can be short.", "Energies are from the valence-band top, and states are counted down to −12 eV, or −17 for Tl 6s. A shell may have gaps between its marks, so its centre is a mean and needn't be a level. Weight in a distant band can pull a mark far out, and the centre too.", "The shares of the highest filled and the lowest empty state are means over any states that are degenerate with them. Those within 0.3 eV can differ, since a flatter band nearby can outweigh that state.", "The rest of the states lies in shells that aren't named, such as most elements' outer s, or in no orbital, as between the atoms.", "These states are calculated without spin–orbit coupling, which would split Tl 6p.", "The remaining notes are on the crystal's structure and ground state.", "Without spin–orbit coupling, the gap in r²SCAN of a halide of Tl or Pb is typically about 10% too narrow.", "With spin–orbit coupling a gap in r²SCAN is usually too narrow, so it needn't be nearer the real one than the gap without."], "values": {"filled_shells": {"Tl 6s": {"electrons_per_atom": 1.8, "centre_eV": -1.47, "lower_mark_eV": -3.8, "upper_mark_eV": -0.1}, "Tl 6p": {"electrons_per_atom": 0.3, "centre_eV": -2.78, "lower_mark_eV": -4.1, "upper_mark_eV": -1.7}, "F 2p": {"electrons_per_atom": 5.6, "centre_eV": -3.38, "lower_mark_eV": -5.9, "upper_mark_eV": -1.9}}, "shares_within_0.3_eV_of_the_valence_band_top_percent": {"Tl 6s": 56, "F 2p": 42, "the rest": 2}, "shares_within_0.3_eV_of_the_conduction_band_bottom_percent": {"Tl 6p": 83, "F 2p": 3, "the rest": 15}, "shares_of_the_highest_filled_state_percent": {"Tl 6s": 57, "F 2p": 42}, "shares_of_the_lowest_empty_state_percent": {"Tl 6p": 84, "F 2p": 1, "the rest": 14}}, "structure": {"cell": {"a": 8.053, "b": 4.634, "c": 12.253, "beta": 91.19}, "sites": [["Tl", "4a", 0, 0, 0], ["Be", "8f", 0.1675, 0.4791, 0.2034], ["F", "4e", 0, 0.5907, 0.25], ["F", "8f", 0.1701, 0.4948, 0.5815], ["F", "8f", 0.1892, 0.1564, 0.2398]], "relaxed_in": "r²SCAN", "starting_structure": "a calculated one from the Materials Project"}, "ground_state": {"method": "r²SCAN", "program": "our DFT code", "energy_above_hull_meV_per_atom": 3, "magnetic_order": "none"}, "notes_on_the_results": {"notes": ["The remaining notes are on the crystal's structure and ground state.", "The crystal's relaxation began in space group P2/c with 32 atoms in the primitive cell, and ended within 0.03 Å of the higher symmetry of space group C2/c."]}, "run_times": {"this_property": ["Our DFT code, r²SCAN single point with density of states (16 atoms, 108 k-points, 980-point k-mesh for the density of states): 20 s on 16 vCPUs (AMD EPYC)."]}}